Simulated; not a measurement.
{"formula": "ZrRhP", "space_group": "Pnma", "property": "Seebeck coefficient against doping and temperature", "of": {"carriers": "electrons"}, "method": {"name": "Boltzmann equation at a constant relaxation time, on HSE06's bands with spin–orbit coupling, as our own script fitted them to its levels and r²SCAN's", "program": "The DFT code and BoltzTraP2 26.3.1", "known_error": "In our tests on five undoped semimetals at 300 K, it had the wrong sign in two, and missed the measured coefficients by 8 to 79 μV/K, while it gave another, Fe₂VAl, a false gap of about 1 eV. In later tests with the DFT code on ScAs and WSi₂, whose bands overlap by over 1 eV, it had the right signs, and missed their small coefficients by up to 7 μV/K. Our only test on a doped crystal whose bands overlap by over 0.1 eV in r²SCAN was Cu₃SbSe₄, which is really a semiconductor, and there it missed measured coefficients by up to 370 μV/K."}, "notes": ["BoltzTraP2 interpolated the bands from 690 k-points that symmetry leaves distinct, and misses further points near the edges by about 5 meV.", "Each mass is that of one parabolic band with as many electrons and the same conductivity or Seebeck coefficient. Those are of the electrons alone, and count the undoped crystal's own among them.", "The values without an axis are for grains of all orientations side by side.", "While one sign of carrier conducts, the coefficient depends on how the relaxation time changes with energy, and not on its length. The second set of values has scattering in proportion to the density of states, which in doped crystals missed measurements by more, nearly always falling short, and sometimes had the wrong sign. Among undoped semimetals it had the measured sign in CoSi, NbP, NbAs, TaAs and ScAs, but on r²SCAN's bands not in Fe₂VAl.", "Doping only moves the Fermi level in the static crystal's bands, which is crude at 10²¹ per cm³. Phonon drag and polarons are left out, and whether the crystal can be so doped or so heated isn't calculated."], "caution": "Some of these results are doubtful; see the notes after them.", "structure": {"cell": {"a": 6.517, "b": 3.799, "c": 7.407}, "sites": [["Zr", "4c", 0.0267, 0.25, 0.1807], ["Rh", "4c", 0.1436, 0.25, 0.5626], ["P", "4c", 0.2605, 0.25, 0.878]], "relaxed_in": "r²SCAN", "starting_structure": "a calculated one from the Materials Project"}, "values": {"net_doping_per_cm3": [1e+18, 1e+19, 1e+20, 1e+21], "seebeck_coefficient_microvolt_per_K": {"300 K": [17, 13, -33, -18], "600 K": [-1, -4, -34, -36], "900 K": [-16, -18, -33, -51]}, "seebeck_coefficient_with_scattering_by_density_of_states_microvolt_per_K": {"300 K": [-39, -36, -13, -2], "600 K": [-42, -41, -31, -3], "900 K": [-44, -43, -38, -4]}, "seebeck_coefficient_by_axis_microvolt_per_K": {"a": {"300 K": [24, 20, -20, -14], "600 K": [14, 11, -19, -29], "900 K": [3, 2, -14, -41]}, "b": {"300 K": [25, 20, -35, -23], "600 K": [1, -3, -39, -46], "900 K": [-19, -21, -40, -63]}, "c": {"300 K": [4, -1, -40, -14], "600 K": [-15, -18, -42, -29], "900 K": [-31, -32, -43, -44]}}, "conductivity_over_relaxation_time_1e18_per_ohm_m_s": {"300 K": [15, 15, 17, 64], "600 K": [22, 22, 23, 61], "900 K": [30, 30, 31, 58]}, "conductivity_over_relaxation_time_by_axis_1e18_per_ohm_m_s": {"a": {"300 K": [16, 16, 16, 50], "600 K": [20, 20, 21, 48], "900 K": [27, 27, 27, 46]}, "b": {"300 K": [15, 14, 16, 76], "600 K": [21, 21, 23, 74], "900 K": [31, 31, 33, 71]}, "c": {"300 K": [16, 16, 19, 65], "600 K": [23, 23, 25, 62], "900 K": [31, 31, 32, 59]}}, "undoped_seebeck_coefficient_microvolt_per_K": {"300 K": 18, "600 K": 0, "900 K": -16}, "undoped_seebeck_coefficient_with_scattering_by_density_of_states_microvolt_per_K": {"300 K": -39, "600 K": -42, "900 K": -44}, "undoped_seebeck_coefficient_by_axis_microvolt_per_K": {"a": {"300 K": 24, "600 K": 14, "900 K": 3}, "b": {"300 K": 26, "600 K": 1, "900 K": -19}, "c": {"300 K": 4, "600 K": -15, "900 K": -31}}, "undoped_conductivity_over_relaxation_time_1e18_per_ohm_m_s": {"300 K": 15, "600 K": 22, "900 K": 30}, "undoped_conductivity_over_relaxation_time_by_axis_1e18_per_ohm_m_s": {"a": {"300 K": 16, "600 K": 20, "900 K": 27}, "b": {"300 K": 15, "600 K": 21, "900 K": 31}, "c": {"300 K": 16, "600 K": 23, "900 K": 31}}, "undoped_carriers_of_each_sign_per_cm3": {"300 K": 5.2e+19, "600 K": 1.2e+20, "900 K": 2.2e+20}, "fermi_level_above_the_conduction_band_bottom_eV": {"300 K": [0.14, 0.15, 0.2, 0.47], "600 K": [0.18, 0.18, 0.21, 0.47], "900 K": [0.21, 0.21, 0.23, 0.45]}, "conductivity_mass_in_electron_masses": {"300 K": [0.17, 0.18, 0.21, 0.44], "600 K": [0.23, 0.23, 0.25, 0.46], "900 K": [0.3, 0.3, 0.31, 0.49]}, "seebeck_mass_in_electron_masses": {"300 K": [0.4, 0.41, 0.51, 0.58], "600 K": [0.55, 0.55, 0.59, 0.6], "900 K": [0.62, 0.62, 0.63, 0.63]}, "highest_power_factor_over_relaxation_time_1e10_W_per_m_K2_s": {"300 K": 6.1, "600 K": 13, "900 K": 17}, "doping_at_that_power_factor_per_cm3": {"300 K": 3e+20, "600 K": 4e+20, "900 K": 7e+20}, "seebeck_coefficient_at_that_power_factor_microvolt_per_K": {"300 K": -47, "600 K": -59, "900 K": -60}, "overlap_of_these_bands_eV": 0.23}, "ground_state": {"method": "r²SCAN", "program": "dft", "energy_above_hull_meV_per_atom": 0, "magnetic_order": "none"}, "notes_on_the_results": {"notes": ["The bands are r²SCAN's, corrected by a fit to HSE06's own levels at 54 k-points. Near the edges the fit misses a point that is left out of it by about 10 meV, on average.", "The bands have an overlap of 0.23 eV, against an overlap of 0.17 eV in r²SCAN with spin–orbit coupling. A narrow gap or an overlap can change much with the method, and these results with it.", "Within 0.3 eV of their bottom, the conduction bands have minima at a point near k = (0.32, 0, 0.35) (4 valleys). Here k is in the reciprocal axes of the conventional cell. Valleys with a barrier of under 15 meV between them count as one.", "If the real crystal has a gap, even HSE06 may leave it too narrow or closed, since the structure was relaxed without one, which can move the bonds that set it.", "The undoped crystal's own electrons and holes change the coefficient by 10 μV/K or more up to 10²⁰ per cm³ at 300 K, up to 10²⁰ at 600 K and up to 10²⁰ at 900 K, and the second set's often at heavier doping and lower temperature too. Those values, of which some even have their sign reversed, hang on the overlap, and on giving electrons and holes the same relaxation time.", "The undoped values hang on the overlap, and the coefficient above all on the assumption that electrons and holes have the same relaxation time. At 300 K the two sets disagree even in its sign, so the bands alone don't settle it.", "The highest power factor is sought among the dopings of 10¹⁷ to 10²¹ per cm³ that give the coefficient the carriers' own sign, and leave the Fermi level within 0.5 eV of the overlap. At 300, 600 and 900 K its coefficient is under 100 μV/K in size, so the carriers' own conduction of heat would leave a poor thermoelectric.", "The remaining notes are on the crystal's structure and ground state.", "The ground state's bands, in r²SCAN, touch or overlap only slightly, and that functional can close a real gap."]}, "run_times": {"this_property": ["r²SCAN+SOC single point with band energies, 13 runs (12 atoms, 320 k-points): from 20 s (bands at 12 k-points) to 67 s (bands at 52 k-points) on 16 vCPUs, summing to 7.7 min.", "Gaussian-process model of a hybrid's correction to the bands, 4 runs: 3 to 4 s each on 4 vCPUs (Intel Xeon), summing to 15 s.", "HSE06+SOC single point with band energies, 6 runs (12 atoms, 45 k-points, light settings): from 4.5 min (bands at 6 k-points) to 8.2 min (bands at 9 k-points) on 16 vCPUs (AMD EPYC), summing to 35 min.", "BoltzTraP2, band interpolation and Boltzmann transport (12 atoms, 10 bands, 690 irreducible k-points): 21 s on 4 vCPUs (Intel Xeon).", "BoltzTraP2, band interpolation and search for valleys (12 atoms, 10 bands, 690 irreducible k-points): 17 s on 4 vCPUs (Intel Xeon).", "Together these used 12 vCPU-hours."]}}